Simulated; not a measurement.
{"formula": "Y2AgZn16", "space_group": "R3m", "property": "plasma frequency and Fermi velocity", "method": {"name": "r²SCAN", "program": "The DFT code and BoltzTraP2 26.3.1", "known_error": "In our tests on 28 metals, its plasma frequencies missed the measured ones by 13% in the median and were mostly too high, most of all in the magnets Fe and FeSn, at 1.7 and 2.6 times the measured."}, "notes": ["BoltzTraP2 interpolated the bands from 552 irreducible k-points. The sums over the Fermi surface are at 300 K, without spin–orbit coupling. The plasma frequency is Drude's, unscreened. All electrons are taken to have one mean free path λ, which isn't calculated. Correlations that make electrons heavier are left out."], "structure": {"cell": {"a": 8.887, "c": 13.017}, "sites": [["Y", "3a", 0, 0, 0], ["Y", "3a", 0, 0, 0.3235], ["Ag", "3a", 0, 0, 0.5638], ["Zn", "3a", 0, 0, 0.7679], ["Zn", "9b", 0.1625, 0.8375, 0.1486], ["Zn", "9b", 0.1677, 0.8323, 0.4952], ["Zn", "9b", 0.1711, 0.8289, 0.8419], ["Zn", "18c", 0.0376, 0.3707, 0.3284]], "relaxed_in": "r²SCAN", "starting_structure": "a calculated one from the Alexandria database"}, "values": {"plasma_frequency_eV": 3.83, "rms_fermi_velocity_1e5_m_per_s": 5.66, "resistivity_times_mean_free_path_1e-16_ohm_m2": 20.8, "lowest_plasma_frequency_eV": 3.8, "highest_plasma_frequency_eV": 3.84, "resistivity_times_mean_free_path_along_best_axis_1e-16_ohm_m2": 20.0, "resistivity_times_mean_free_path_along_worst_axis_1e-16_ohm_m2": 22.6}, "ground_state": {"method": "r²SCAN", "program": "dft", "energy_above_hull_meV_per_atom": 0, "magnetic_order": "none"}, "notes_on_the_results": {"notes": ["The plasma frequency is 3.84 eV in the ab plane and 3.80 along c, with a root mean square of 3.83. On their own k-mesh, these sums have 0.27 states per eV and atom at the Fermi level.", "The resistivity times λ is 20.0 × 10⁻¹⁶ Ω m² in the ab plane and 22.6 along c, with a harmonic mean of 20.8."]}, "run_times": {"this_property": ["r²SCAN single point with band energies, 7 runs (19 atoms, 175 k-points): from 20 s (bands at 44 k-points) to 2.1 min (bands at 552 k-points) on 16 vCPUs (AMD EPYC), summing to 7.7 min.", "BoltzTraP2, band interpolation and Boltzmann transport, 4 runs (19 atoms, 6 bands): from 3 s (44 irreducible k-points) to 6 s (266 irreducible k-points) on 4 vCPUs (AMD EPYC), summing to 18 s.", "Together these used 2.1 vCPU-hours."]}}